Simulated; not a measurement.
{"material": "amorphous Hf₆₄Zr₃₆ oxide", "family": "amorphous high-κ oxides", "design": {"base": "Hf", "second": "Zr", "second_percent": 36, "third": null, "third_percent": 0, "fourth": null, "fourth_percent": 0, "nitrogen": 0}, "nominal_atomic_percent": {"Hf": 21.33, "O": 66.67, "Zr": 12.0}, "method": "One cell of this glass, which learned potentials quenched from the melt and DFT then relaxed. One cell's values scatter about the glass's. Springs kept the hot anions from pairing. So fast a quench leaves more disorder than a real glass has, and the composition may really crystallise or unmix. VASP then calculated the cells in r²SCAN+rVV10 at one k-point, without spin. A cell counts as relaxed if no force is over 0.15 eV/Å. A learned potential proposes how the ions follow a strain or a field, and directions in which it slides are pinned. That can leave one cell's modulus a fifth too high. The moduli are Voigt's averages, an upper bound. Neighbours are counted within 1.32 times the cation's usual distance to its three nearest anions, and their means are over the cations. The mean bond length averages each kind of bond's median. The formation energy is from the elements' crystals and molecules, whose runs had their own cutoff and k-meshes, with no correction. The electrons' responses are plain r²SCAN's. The spectrum is of independent electrons on a finer mesh, with the empty bands raised by HSE06's shift. Tauc's line is fitted where α is 30,000 to 200,000 per cm, and no gap is given where it ends well below the cells' lowest transitions. The index is at 633 nm, from ε∞ in a finite field, with that spectrum's dispersion.", "check_against_measurements": {"summary": "Against measurements on dense films and bulk glasses of oxides and oxynitrides, this method's mean error, and its root-mean-square error in a change, were: density 1% low and 5% (45 cases); Young's modulus 18% low and 21% (29 cases); index 1% high and 3% (34 cases); dielectric constant κ 3% low and 37% (76 cases); Tauc gap 13% low and 23% (31 cases, and 1 with no value). Over amorphous materials of all sorts, they were 1% high and 2% for 50 bond lengths, and 1% high and 13% for 53 coordination numbers. No formation energy or thermal conductivity was compared.", "properties": {"density": {"bar": "met", "least_change_taken_as_resolved": "12%"}, "Young's modulus": {"bar": "missed, with an error in a change of 21% (23% among films), against a bar of 11% and 64% for predicting no change", "least_change_taken_as_resolved": "26%"}, "refractive index": {"bar": "missed, with an error in a change of 4.1% among films, against a bar of 3.5% and 19% for predicting no change", "least_change_taken_as_resolved": "7%"}, "dielectric constant κ": {"bar": "missed, with an error in a change of 37% (45% among films), against a bar of 15% and 90% for predicting no change", "least_change_taken_as_resolved": "57%"}, "Tauc gap": {"bar": "missed, with an error in a change of 23%, against a bar of 9% and 39% for predicting no change", "least_change_taken_as_resolved": "26%"}, "mean bond length": {"bar": "missed, with an error in a change of 2.7% among films, against a bar of 2% and 22% for predicting no change", "least_change_taken_as_resolved": "4%"}, "mean coordination number": {"bar": "missed, with an error in a change of 13% (15% among films), against a bar of 10% and 69% for predicting no change", "least_change_taken_as_resolved": "17%"}}}, "known_limit": "In the comparison with measurements, five of nine films with much La or Zr had a calculated κ of 1.6 to 1.8 times the measured one, though two of LaLuO₃ had a third too little. So a rise in κ that comes from adding either may not be real.", "atoms_in_the_cell": {"Hf": 22, "O": 68, "Zr": 12}, "density_g_per_cm3": 8.121, "youngs_modulus_gpa": 145.224, "mean_coordination": 6.382, "mean_bond_length_angstrom": 2.105, "formation_energy_ev_per_atom": -3.706, "bulk_modulus_gpa": 146.226, "shear_modulus_gpa": 54.412, "failures": [], "structure_from_the_learned_potential": {"cubic_cell_side_angstrom": 10.769, "positions_angstrom": {"Hf": [[5.957, 9.169, 2.943], [0.214, 6.223, 9.801], [5.873, 2.613, 0.245], [0.59, 3.202, 7.918], [0.163, 9.167, 0.416], [8.977, 8.094, 5.661], [2.698, 7.371, 0.624], [0.551, 6.751, 3.321], [4.189, 5.929, 3.63], [8.791, 0.948, 9.012], [5.884, 6.517, 0.322], [7.96, 6.532, 3.327], [0.404, 10.074, 7.131], [3.353, 0.092, 1.498], [2.256, 1.839, 5.691], [8.204, 0.686, 2.232], [8.278, 7.727, 8.964], [10.52, 4.004, 4.655], [5.118, 0.815, 4.949], [6.057, 9.5, 7.187], [3.264, 4.698, 9.469], [6.51, 3.642, 3.565]], "O": [[0.564, 2.068, 4.442], [10.014, 4.86, 0.047], [2.036, 5.558, 10.703], [10.436, 10.625, 9.878], [7.053, 2.463, 2.005], [4.569, 9.848, 5.84], [9.661, 7.83, 10.398], [4.212, 7.205, 10.025], [6.85, 0.289, 6.176], [1.653, 3.752, 6.117], [1.686, 1.041, 2.306], [4.124, 6.457, 1.669], [4.989, 7.702, 7.107], [1.548, 7.874, 9.634], [3.997, 10.273, 3.407], [1.304, 8.873, 3.498], [8.53, 3.359, 4.285], [9.603, 7.716, 3.638], [7.828, 2.368, 7.925], [1.757, 3.188, 0.785], [1.566, 4.513, 3.35], [7.649, 3.545, 10.417], [4.301, 1.896, 1.444], [4.565, 4.041, 2.904], [6.287, 2.536, 5.183], [7.55, 0.999, 10.726], [3.973, 1.445, 6.752], [1.303, 1.328, 7.479], [0.707, 7.161, 1.337], [2.43, 6.786, 4.225], [7.245, 5.986, 9.691], [9.366, 6.007, 8.419], [3.309, 5.985, 7.987], [0.261, 5.912, 5.307], [9.872, 8.54, 7.589], [9.76, 5.231, 2.955], [6.642, 7.411, 2.006], [9.812, 3.41, 6.574], [7.291, 5.023, 1.983], [2.363, 0.715, 10.475], [3.562, 2.017, 4.203], [7.581, 10.007, 8.725], [2.266, 9.926, 8.125], [9.046, 0.687, 4.093], [6.656, 8.195, 10.168], [10.151, 10.313, 1.873], [2.649, 2.956, 8.811], [6.452, 0.333, 3.451], [4.691, 7.864, 3.986], [8.243, 6.208, 5.376], [7.4, 7.917, 7.063], [7.311, 8.459, 4.407], [6.211, 5.601, 4.19], [9.573, 0.617, 7.144], [4.849, 9.552, 1.049], [1.037, 5.116, 8.285], [2.129, 9.279, 0.987], [10.339, 9.572, 5.345], [4.13, 5.441, 5.622], [4.752, 9.796, 8.734], [5.132, 1.256, 9.763], [5.001, 4.414, 10.508], [1.794, 10.623, 5.369], [7.384, 9.807, 1.492], [6.59, 4.829, 7.373], [2.196, 7.923, 6.512], [10.279, 2.449, 9.465], [9.731, 2.127, 1.575]], "Zr": [[2.714, 3.043, 2.555], [2.198, 5.815, 6.246], [6.272, 10.15, 10.445], [2.951, 8.855, 4.706], [3.337, 8.151, 8.285], [0.239, 10.766, 3.777], [3.323, 0.866, 8.636], [0.658, 1.674, 0.386], [8.253, 1.845, 5.875], [6.148, 6.264, 6.195], [8.905, 3.962, 1.317], [8.064, 4.415, 8.619]]}}, "structure_relaxed_by_dft": {"cubic_cell_side_angstrom": 10.77, "positions_angstrom": {"Hf": [[5.754, 9.219, 2.826], [0.177, 6.477, 9.46], [5.967, 2.631, 0.252], [0.633, 3.195, 7.903], [0.014, 9.172, 0.63], [9.524, 7.353, 6.138], [2.591, 7.427, 0.619], [0.574, 6.658, 3.356], [4.033, 5.83, 3.557], [8.855, 0.945, 9.103], [5.764, 6.547, 0.239], [7.715, 6.869, 3.48], [0.473, 10.026, 7.228], [3.266, 0.094, 1.462], [2.181, 1.789, 5.588], [8.137, 0.699, 2.257], [8.161, 7.793, 9.029], [10.485, 3.865, 4.75], [5.1, 0.875, 4.906], [6.169, 9.443, 7.011], [3.173, 4.627, 9.669], [6.696, 3.778, 3.579]], "O": [[0.414, 1.947, 4.481], [9.911, 5.047, 10.474], [1.825, 5.741, 10.555], [10.458, 10.742, 10.14], [7.142, 2.546, 2.034], [4.612, 9.798, 5.717], [9.586, 7.883, 10.431], [4.141, 7.311, 10.042], [6.782, 0.369, 6.19], [1.589, 3.716, 6.002], [1.707, 1.274, 2.158], [3.995, 6.318, 1.541], [5.062, 7.662, 7.105], [1.567, 8.021, 9.651], [3.878, 10.322, 3.361], [1.191, 8.84, 3.572], [8.593, 3.287, 4.417], [9.591, 7.49, 3.818], [7.846, 2.337, 8.039], [2.051, 3.341, 0.531], [2.249, 4.695, 3.227], [7.697, 3.626, 10.497], [4.433, 1.796, 1.386], [4.828, 4.019, 2.747], [6.295, 2.579, 5.138], [7.522, 1.048, 10.739], [3.919, 1.42, 6.633], [1.311, 1.33, 7.444], [0.654, 7.239, 1.451], [2.345, 6.786, 4.407], [7.282, 6.029, 9.72], [9.248, 6.14, 8.076], [3.341, 5.912, 8.111], [0.162, 5.911, 5.464], [10.283, 8.31, 7.917], [10.354, 4.838, 2.935], [6.473, 7.402, 1.902], [9.763, 3.416, 6.7], [7.74, 5.118, 2.288], [2.431, 0.765, 10.396], [3.526, 2.056, 4.141], [7.658, 9.981, 8.767], [2.36, 9.966, 8.113], [8.88, 0.616, 4.21], [6.51, 8.23, 10.102], [9.956, 10.232, 2.103], [2.667, 3.013, 8.677], [6.353, 0.364, 3.375], [4.383, 7.862, 3.651], [8.087, 6.093, 5.394], [7.603, 7.938, 7.026], [6.912, 8.479, 4.322], [6.069, 5.688, 4.17], [9.606, 0.522, 7.249], [4.722, 9.572, 0.907], [0.958, 5.178, 8.098], [1.981, 9.35, 1.062], [10.223, 9.259, 5.595], [4.134, 5.391, 5.639], [4.858, 9.847, 8.57], [5.173, 1.334, 9.686], [5.012, 4.42, 10.518], [1.658, 10.556, 5.425], [7.273, 9.849, 1.442], [6.627, 4.746, 7.468], [2.212, 7.888, 6.606], [10.319, 2.513, 9.45], [9.782, 2.158, 1.464]], "Zr": [[3.014, 3.072, 2.368], [2.266, 5.77, 6.368], [6.205, 10.215, 10.358], [2.908, 8.829, 4.706], [3.408, 8.187, 8.296], [10.744, 10.527, 4.033], [3.409, 0.919, 8.563], [0.784, 1.786, 0.337], [8.195, 1.842, 5.969], [6.093, 6.129, 6.251], [9.125, 4.079, 1.24], [8.159, 4.415, 8.678]]}}, "run_times": ["melt and quench on the learned potential PET-MAD-S 1.6, 6 runs (99 to 102 atoms): 6,183 to 7,429 s each on 4 vCPUs (AMD EPYC).", "r²SCAN+rVV10 relaxation in VASP, 6 runs (99 to 102 atoms): 287 to 1,202 s each on 16 vCPUs (AMD EPYC, Intel Xeon).", "r²SCAN response to a field in VASP, 4 runs (99 to 102 atoms): 1,475 to 4,545 s each on 16 vCPUs (AMD EPYC).", "r²SCAN+rVV10 force constants in VASP, 4 runs (99 to 102 atoms): 515 to 821 s each on 16 vCPUs (AMD EPYC, Intel Xeon).", "r²SCAN+rVV10 elastic constants in VASP, 6 runs (99 to 102 atoms): 889 to 1,185 s each on 16 vCPUs (AMD EPYC, Intel Xeon).", "HSE06 levels in VASP, 4 runs (99 to 102 atoms): 216 to 321 s each on 16 vCPUs (AMD EPYC).", "r²SCAN optical spectrum in VASP, 4 runs (99 to 102 atoms): 567 to 594 s each on 16 vCPUs (AMD EPYC, Intel Xeon)."]}